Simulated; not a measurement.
{"formula": "Sn3F8", "space_group": "P2_1/c", "property": "one free layer's structure and bands, and the energy to peel it off the crystal", "method": {"name": "r²SCAN+rVV10, with HSE06 for the gap that is marked so", "program": "dft", "known_error": "In our tests its exfoliation energies lay within the wide scatter of measurements for three crystals and 35% under the one measurement for a fourth, the gaps of 11 monolayers were on average a fifth narrower than tunnelling spectra give on a substrate (which itself narrows them), and the ionisation energies of three dichalcogenides were within 0.15 eV of the usual values on a substrate, so that with the narrow gaps their affinities came out 0.4 to 0.6 eV too large, while wide-gap BN's ionisation energy was 1.5 eV too small. Those tests were all without HSE06."}, "notes": ["Energies are for each Å² that the layer has in the crystal.", "The layer's other figures leave out spin–orbit coupling.", "The shortest contact between the crystal's layers is F–F.", "The layer was relaxed with about 14 Å of vacuum between its images, keeping its symmetry, and wasn't tested for distortions or unstable vibrations. Its cell is converged to about 0.3% by its stress, with any steps made between relaxations in fixed cells.", "The space group and the ground state are the bulk crystal's, as are the sizes of the errors in the later notes, though their warnings about the method hold for the layer too.", "The remaining notes are on the crystal's structure and ground state.", "The gap of a halide in r²SCAN+rVV10 is typically 25 to 35% too narrow, by our tests."], "caution": "Some of these results are doubtful; see the notes after them.", "structure": {"free_layer": {"layer_group_in_its_standard_setting": "p2_1/b11", "cell": {"a": 5.255, "b": 13.022, "gamma": 90.0}, "columns": ["element", "x", "y", "height_Å"], "atoms": [["Sn", 0.0359, 0.7118, -1.467], ["Sn", 0.4641, 0.2118, -1.467], ["Sn", 0.0, 0.0, 0.0], ["Sn", 0.5, 0.5, 0.0], ["Sn", 0.5359, 0.7882, 1.467], ["Sn", 0.9641, 0.2882, 1.467], ["F", 0.0276, 0.8956, -1.416], ["F", 0.4724, 0.3956, -1.416], ["F", 0.682, 0.5893, -1.266], ["F", 0.818, 0.0893, -1.266], ["F", 0.1765, 0.5662, -0.583], ["F", 0.3235, 0.0662, -0.583], ["F", 0.1182, 0.2595, -0.409], ["F", 0.3818, 0.7595, -0.409], ["F", 0.6182, 0.2405, 0.409], ["F", 0.8818, 0.7405, 0.409], ["F", 0.6765, 0.9338, 0.583], ["F", 0.8235, 0.4338, 0.583], ["F", 0.182, 0.9107, 1.266], ["F", 0.318, 0.4107, 1.266], ["F", 0.5276, 0.6044, 1.416], ["F", 0.9724, 0.1044, 1.416]], "relaxed_in": "r²SCAN+rVV10"}, "bulk_crystal": {"cell": {"a": 5.044, "b": 5.278, "c": 13.371, "beta": 112.07}, "sites": [["Sn", "2a", 0, 0, 0], ["Sn", "4e", 0.3165, 0.0501, 0.3326], ["F", "4e", 0.086, 0.1115, 0.753], ["F", "4e", 0.1114, 0.1813, 0.4458], ["F", "4e", 0.2696, 0.6917, 0.4551], ["F", "4e", 0.3052, 0.0408, 0.1441]], "relaxed_in": "r²SCAN+rVV10", "starting_structure": "a calculated one from the Materials Project"}}, "values": {"exfoliation_energy_meV_per_Å2": 20.6, "exfoliation_energy_meV_per_atom": 66, "layer_band_gap_eV": 4.05, "layer_gap_is_direct": true, "layer_valence_top_at": "Γ", "layer_conduction_bottom_at": "Γ", "layer_band_gap_hse06_eV": 4.73, "layer_band_gap_with_spin_orbit_eV": 4.04, "layer_ionisation_energy_eV": 6.9, "layer_electron_affinity_eV": 2.85, "layer_magnetic_order": "none", "layer_thickness_between_outermost_nuclei_Å": 2.93, "layer_strain_when_freed_percent": {"least": -2.6, "greatest": -0.4}, "layer_spacing_in_the_crystal_Å": 4.67, "shortest_contact_between_layers_Å": 2.97}, "ground_state": {"method": "r²SCAN+rVV10", "program": "dft", "energy_above_hull_meV_per_atom": 0, "magnetic_order": "none"}, "notes_on_the_results": {"notes": ["Where the edges lie is less sure than the gap, since other valleys may come close.", "In HSE06, by the DFT code, at the same positions and without spin–orbit coupling, the layer's gap is 4.73 eV, direct or nearly so. The crystal's gap in HSE06 is 4.50 eV.", "In the DFT code's r²SCAN+rVV10, the layer's gap is 4.04 eV with spin–orbit coupling and 4.05 eV without."]}, "run_times": {"this_property": ["r²SCAN+rVV10 single point, 7 runs (22 atoms, 60 k-points): 8 to 9 s each on 16 vCPUs (AMD EPYC), summing to 59 s.", "r²SCAN+rVV10 single point, 3 runs (22 atoms, cell with vacuum): from 12 s (6 k-points) to 23 s (10 k-points) on 4 vCPUs (AMD EPYC), summing to 55 s.", "r²SCAN+rVV10 relaxation in a fixed cell, 5 runs (22 atoms, 10 k-points, cell with vacuum): from 11 s (4 steps) to 17 s (8 steps) on 16 vCPUs (AMD EPYC), summing to 70 s.", "r²SCAN+rVV10 single point with band energies, 4 runs (22 atoms, 10 k-points, cell with vacuum): from 12 s (bands at 10 k-points) to 20 s (bands at 32 k-points) on 16 vCPUs (AMD EPYC), summing to 64 s.", "HSE06 single point with band energies (22 atoms, 4 k-points, bands at 1 k-point, cell with vacuum): 27 s on 32 vCPUs (AMD EPYC).", "HSE06 single point with band energies (22 atoms, 18 k-points, bands at 4 k-points): 18 s on 16 vCPUs (AMD EPYC).", "r²SCAN+rVV10+SOC single point with band energies (22 atoms, 6 k-points, bands at 11 k-points, cell with vacuum): 64 s on 16 vCPUs (AMD EPYC).", "Together these used 91 vCPU-minutes."]}}